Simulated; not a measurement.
{"formula": "Sc6VO12", "space_group": "R-3", "property": "surface energy and work function", "of": {"face": "(0 0 0 1)", "termination": "3 O, with 3 O at 0.46 Å and 3 Sc at 0.81 Å beneath it as cut"}, "method": {"name": "r²SCAN on a slab", "program": "dft", "known_error": "In our r²SCAN tests on four faces of Fe and Ni, work functions were 0.25 to 1.0 eV too low, and Fe's mean surface energy matched measurement; other magnets' are untested."}, "notes": ["The slab was started in the crystal's magnetic order, and no other was tried at the face.", "The surface stress is rough: in our test on one face of a metal, it went from 0.8 to 1.9 N/m with the mesh and the thickness.", "The cut breaks 16.6 Sc–O (2.16 to 2.17 Å) bonds per nm², for the two new faces together.", "The slab is bare and stoichiometric. A learned potential (PET-OMat) chose its cut and starting positions, from which r²SCAN relaxed it, with its middle held. A reconstruction may have been missed, and no other thickness was tried.", "The remaining notes are on the crystal's structure and ground state.", "r²SCAN can give a metal moments that are too large, or that the real one lacks, and can choose the wrong order."], "caution": "The crystal's structure or ground state is in some doubt; see the notes after the results.", "values": {"surface_energy_J_per_m2": 0.81, "work_function_eV": 6.56, "tensile_surface_stress_averaged_over_directions_N_per_m": 2.8, "outer_atoms_move_out_from_slab_middle_A": {"O": -0.08}}, "structure": {"cell": {"a": 9.141, "c": 8.687}, "sites": [["Sc", "18f", 0.04, 0.2554, 0.6435], ["V", "3a", 0, 0, 0], ["O", "18f", 0.0281, 0.2186, 0.3966], ["O", "18f", 0.0325, 0.1872, 0.8836]], "relaxed_in": "r²SCAN", "starting_structure": "a calculated one from the Alexandria database", "slab": {"atoms": 76, "thickness_A": 11.6, "surface_cell": {"a": 9.14, "b": 9.14, "gamma": 60.0}}}, "ground_state": {"method": "r²SCAN", "program": "dft", "energy_above_hull_meV_per_atom": 100, "magnetic_order": "ferromagnetic"}, "notes_on_the_results": {"notes": ["The remaining notes are on the crystal's structure and ground state.", "The ground state's Fermi level lies about 0.2 eV below a gap of about 2.1 eV, with 1 hole between them for every 19 atoms. The crystal's carriers and moments are those of holes in its anions' p bands. A functional without exact exchange spreads such holes too far, and so can a hybrid on the same symmetric structure. A real crystal would probably trap them, on single anions or in bonds between two, and not be a magnetic metal."]}, "run_times": {"this_property": ["The learned potential PET-OMat, first guess at the structure, which DFT may not use (19 atoms): 10 s on 4 vCPUs (Intel Xeon).", "The learned potential PET-OMat, screening and relaxations of candidate slabs, 6 runs: from 9 s (at most 96 atoms) to 8.8 min (at most 96 atoms, 12 faces) on 16 vCPUs (AMD EPYC), summing to 18 min.", "r²SCAN relaxation in a fixed cell (76 atoms, 16 k-points, spin-polarised, cell with vacuum, 11 steps): 4.6 min on 16 vCPUs (AMD EPYC).", "r²SCAN single point (76 atoms, 36 k-points, spin-polarised, cell with vacuum): 4 s on one H100 GPU.", "r²SCAN single point (19 atoms, 828 k-points, spin-polarised): 94 s on 16 vCPUs (AMD EPYC).", "r²SCAN relaxation in a fixed cell, 2 runs (114 atoms, spin-polarised, cell with vacuum): 9.9 min (12 k-points, 11 steps) and 13 min (15 k-points, 18 steps) on 16 vCPUs (AMD EPYC).", "r²SCAN single point, 4 runs (spin-polarised): from 99 s (19 atoms, 999 k-points) to 6.4 min (114 atoms, 27 k-points, cell with vacuum) on 16 vCPUs (AMD EPYC), summing to 17 min.", "r²SCAN single point with band energies (114 atoms, 28 k-points, bands at 17 k-points, spin-polarised, cell with vacuum): 7.0 min on 16 vCPUs (AMD EPYC).", "Together these used 19 vCPU-hours and 4 s of an H100.", "These runs were for 3 cuts of its faces together."]}}